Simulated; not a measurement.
{"formula": "GeVS2", "space_group": "P6_3/mmc", "property": "optical response and colour of a metal", "method": {"name": "r²SCAN", "program": "dft", "known_error": "In our tests on 21 metals, its reflectance near 633 nm missed the measured one by 4 percentage points in the median, but by 19 to 28 in copper, TiN and AuAl₂, and in an earlier test by 38 in VN."}, "notes": ["The spectrum is that of independent particles, without local fields or spin–orbit coupling. The free electrons' damping isn't calculated, but taken as 0.1 eV. The transitions between bands are smeared by 0.1 eV, and their lifetimes, which would smooth peaks and dips, are left out.", "A reflectance is a flat surface's at normal incidence, and the colour is that of its mirror reflection in daylight. They and ε are means over polarisations. The film is free-standing and has that mean ε, and the sunlight is AM1.5G. The sphere is far smaller than the wavelength, and a value for a range is a mean over photon energy.", "The lowest plasmon is taken as the first energy at which ε₁ rises through zero with an ε₂ under 2, or under 5 if that zero is sharp. The strongest peak of energy loss can lie far higher. Over 8 eV ε₁ often grazes zero, so the plasmon can be many eV wide, and another zero could have counted. Its energy hasn't been tested against measurement."], "structure": {"cell": {"a": 3.145, "c": 16.346}, "sites": [["Ge", "2a", 0, 0, 0], ["V", "2c", "1/3", "2/3", 0.25], ["S", "4e", 0, 0, 0.1608]], "relaxed_in": "r²SCAN", "starting_structure": "a guess, made by putting other elements into a structure that a learned potential had relaxed, and scaling its cell"}, "values": {"unscreened_plasma_energy_of_free_electrons_eV": 3.95, "least_unscreened_plasma_energy_over_polarisations_eV": 2.1, "polarisation_of_plasmon_and_onset": "across c", "lowest_plasmon_eV": 8.05, "interband_onset_eV": null, "reflectance_percent": {"450 nm": 55, "550 nm": 54, "633 nm": 47, "650 nm": 48}, "permittivity_at_633_nm": {"ε1": 5.0, "ε2": 17}, "interband_ε2": {"0.5 eV": 43, "0.75 eV": 14, "1 eV": 17, "1.25 eV": 9.8, "1.5 eV": 12, "2 eV": 17, "3 eV": 8.5, "5 eV": 15}, "colour_CIELAB": {"L*": 78, "a*": -6, "b*": -2, "C*": 6}, "sunlight_absorbed_by_an_opaque_piece_percent": 47, "daylight_through_a_10_nm_film_percent": 25, "width_of_hyperbolic_range_eV": 0.22, "absorption_of_a_small_sphere_in_water_um2_per_um3": {"400 to 700 nm": 18, "700 to 1350 nm": 5.6}, "mean_interband_ε2_from_800_to_2500_nm": 15}, "ground_state": {"method": "r²SCAN", "program": "dft", "energy_above_hull_meV_per_atom": 176, "magnetic_order": "none"}, "notes_on_the_results": {"notes": ["The free electrons' plasma energy is 3.95 eV (4.6 across c and 2.1 along c). The plasmon is given for light polarised across c, where the crystal conducts best. That polarisation's ε₁ first rises through zero at 1.38 eV, but with an ε₂ of 13 that is too damped to count as a plasmon. The lowest zero that is sharp, or has little loss, is the plasmon at 8.05 eV.", "Up to 8 eV, the mean ε₂ of the transitions between bands has local peaks of 20 at 2.2 eV and 16 at 4.1 eV. For light polarised across c, the ε₂ of the transitions between bands is already over 1 at 0.3 eV, the lowest energy that is looked at, so no onset is given. A clear window, in which it stays under 1 just above the plasmon, is looked for only where the plasmon lies under 5 eV.", "At 633 nm, by axis, ε is 1.9 + 20i across c and 11 + 9.9i along c. Depending on the polarisation, it reflects 52% across c and 38% along c, a contrast of 15 points by the unrounded values.", "Between 0.5 and 5 eV, a small sphere of it in water absorbs with its most prominent peak at 2.96 eV, where its cross-section for each volume is 41 μm² per μm³ and ε is −2.5 + 5.5i for the polarisation that absorbs most. The sphere's plasmon needs ε₁ near −3.5 and a small ε₂.", "From 0.64 eV to 0.86 eV the crystal is hyperbolic: ε₁ is negative for one polarisation and positive for another, and in both larger in size than ε₂. The loss matters least at 0.82 eV, where ε is −28 + 21i across c and 11 + 8.8i along c. Its lower end is set by the positive ε₁, and just beyond it ε is 9.5 + 9.5i along c. Its upper end is set by the negative ε₁, and just beyond it ε is −22 + 22i across c."]}, "run_times": {"this_property": ["r²SCAN single point with independent-particle optics (8 atoms, 588 k-points, 92 bands, k·p interpolation between the k-points): 58 s on 4 vCPUs (AMD EPYC)."]}}